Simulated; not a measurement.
{"formula": "Sc5CoNi4", "space_group": "P4/mmm", "property": "plasma frequency and Fermi velocity", "method": {"name": "r²SCAN", "program": "The DFT code and BoltzTraP2 26.3.1", "known_error": "In our tests on 28 metals, its plasma frequencies missed the measured ones by 13% in the median and were mostly too high, most of all in the magnets Fe and FeSn, at 1.7 and 2.6 times the measured."}, "notes": ["BoltzTraP2 interpolated the bands from 8514 irreducible k-points. The sums over the Fermi surface are at 300 K, without spin–orbit coupling. The plasma frequency is Drude's, unscreened. All electrons are taken to have one mean free path λ, which isn't calculated. Correlations that make electrons heavier are left out.", "These are the figures of the magnetic order that is given, and can change much with that order.", "The remaining notes are on the crystal's structure and ground state.", "r²SCAN puts the magnetic metals Cr, Fe and Co too low in energy beside many of their compounds, so one that has been made can seem unstable, most of all where that element is among its competing phases.", "r²SCAN can give a metal moments that are too large, or that the real one lacks, and can choose the wrong order."], "values": {"plasma_frequency_eV": 4.83, "rms_fermi_velocity_1e5_m_per_s": 4.7, "resistivity_times_mean_free_path_1e-16_ohm_m2": 10.8, "lowest_plasma_frequency_eV": 2.48, "highest_plasma_frequency_eV": 5.66, "resistivity_times_mean_free_path_along_best_axis_1e-16_ohm_m2": 8.29, "resistivity_times_mean_free_path_along_worst_axis_1e-16_ohm_m2": 26.7}, "structure": {"cell": {"a": 3.153, "c": 15.677}, "sites": [["Sc", "1a", 0, 0, 0], ["Sc", "2g", 0, 0, 0.2002], ["Sc", "2g", 0, 0, 0.4012], ["Co", "1d", 0.5, 0.5, 0.5], ["Ni", "2h", 0.5, 0.5, 0.1006], ["Ni", "2h", 0.5, 0.5, 0.2991]], "relaxed_in": "r²SCAN", "starting_structure": "a calculated one from the Alexandria database"}, "ground_state": {"method": "r²SCAN", "program": "dft", "energy_above_hull_meV_per_atom": 5, "magnetic_order": "antiferromagnetic"}, "notes_on_the_results": {"notes": ["The plasma frequency is 5.66 eV in the ab plane and 2.48 along c, with a root mean square of 4.83. On their own k-mesh, these sums have 0.63 states per eV and atom at the Fermi level.", "The resistivity times λ is 8.29 × 10⁻¹⁶ Ω m² in the ab plane and 26.7 along c, with a harmonic mean of 10.8."]}, "run_times": {"this_property": ["r²SCAN single point with band energies, 59 runs (20 atoms, 288 k-points, spin-polarised): from 42 s (bands at 42 k-points) to 3.1 min (bands at 288 k-points) on 16 vCPUs, summing to 82 min.", "BoltzTraP2, band interpolation and Boltzmann transport, 4 runs (20 atoms, 34 bands): from 6 s (108 irreducible k-points) to 21 s (1,155 irreducible k-points) on 4 vCPUs (AMD EPYC), summing to 43 s.", "BoltzTraP2, band interpolation and Boltzmann transport, 2 runs (20 atoms, 34 bands): 90 s (3,165 irreducible k-points) and 12 min (8,514 irreducible k-points) on 32 vCPUs (AMD EPYC).", "Together these used 29 vCPU-hours."]}}